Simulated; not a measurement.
{"formula": "CdO", "space_group": "Fm-3m", "property": "shifts of the vibrations at Γ with pressure", "method": {"name": "harmonic modes at Γ, from force constants by perturbation theory in r²SCAN, in cells with 1% less and more volume, with the shape and atoms relaxed", "program": "The DFT code, with our own scripts for the modes and their slopes", "known_error": "In our tests on 14 insulators without moments, half of 62 measured slopes, all under 10 cm⁻¹ per GPa, were met within 0.4, and nine in ten within 1.1."}, "notes": ["A Grüneisen parameter is −d ln ν/d ln V, and a slope is that times the frequency over the bulk modulus, both at zero pressure and 0 K.", "Polar modes are taken at their transverse frequencies.", "In our tests, two codes' Grüneisen parameters differed by up to 0.15 for lines above 170 cm⁻¹, and mostly by up to 0.4 for those from 90 to 150, and none under 90 was compared.", "The k-points can move a metal's low modes far: in our tests a denser mesh raised one by half in one metal, and made a large imaginary one real in another.", "The remaining notes are on the crystal's structure and ground state.", "The gap of an oxide of Zn, Cd, In or tetravalent Sn in r²SCAN is often half the real one."], "caution": "The crystal's structure or ground state is in some doubt; see the notes after the results.", "values": {"highest_mode_slope_cm-1_per_GPa": 5.6, "highest_mode_gruneisen_parameter": 3.17, "least_gruneisen_parameter_of_modes_from_50_cm-1": 3.17, "modes": [{"frequency_cm-1": 264, "symmetry": "T1u", "allowed_in": "infrared", "gruneisen_parameter": 3.17, "slope_cm-1_per_GPa": 5.6, "kinetic_energy_and_motion": "O 88%"}], "bulk_modulus_GPa": 149}, "measured": ["The measured highest infrared-active phonon that isn't an LO mode is 262 cm⁻¹, by infrared spectroscopy (quoted by Das et al., Scientific Reports, 2017).", "A measured frequency includes anharmonicity, which a harmonic one leaves out, and a mode that the measurement doesn't see can lie higher.", "Measured: bulk modulus 147 GPa (powder, high-pressure X-ray diffraction).", "Measured: bulk modulus 150 GPa (powder, high-pressure X-ray diffraction).", "Measured: bulk modulus 148 GPa (monteponite, isothermal)."], "structure": {"cell": {"a": 4.706}, "sites": [["Cd", "4a", 0, 0, 0], ["O", "4b", 0.5, 0.5, 0.5]], "relaxed_in": "r²SCAN", "starting_structure": "a measured one from the Crystallography Open Database"}, "ground_state": {"method": "r²SCAN", "program": "dft", "energy_above_hull_meV_per_atom": 0, "magnetic_order": "none"}, "notes_on_the_results": {"notes": ["A separate calculation of its harmonic spectrum, by frozen waves, found no imaginary mode at its own wavevectors.", "The remaining notes are on the crystal's structure and ground state.", "Learned potentials relaxed some other structures of this formula and put them higher, and DFT didn't calculate them, so one may still be lower."]}, "run_times": {"this_property": ["r²SCAN relaxation in a fixed cell, 3 runs (2 atoms, 20×20×20 k-mesh, 1 step): 4 to 5 s each on 4 vCPUs (AMD EPYC), summing to 13 s.", "r²SCAN DFPT Γ-point phonons with their ground state, 3 runs (2 atoms, 20×20×20 k-mesh): 12 to 22 s each on 16 vCPUs, summing to 46 s.", "Together these used 13 vCPU-minutes."]}}